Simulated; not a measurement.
{"formula": "HfZrON2", "space_group": "I4mm", "property": "effective masses", "method": {"name": "r²SCAN without spin–orbit coupling or phonons, as the bare bands' conductivity masses, averaged over each edge's carriers at 300 K", "program": "The DFT code and BoltzTraP2 26.3.1", "known_error": "In our tests against HSE06 with spin–orbit coupling, r²SCAN's mean masses were 8% off for the electrons of 12 semiconductors and 13% off for the holes of nine, which were mostly too light."}, "notes": ["A carrier's mass is the harmonic mean over directions.", "The distance to the next band is the least at one k-point, among the states within 0.1 eV of the edge.", "Values are capped at 50 mₑ. A heavier mass is only rough, and the interpolation's noise can make it far too light.", "Coordinates of k are in the reciprocal axes of the conventional cell.", "The remaining notes are on the crystal's structure and ground state.", "The gap in r²SCAN is typically 20 to 30% too narrow, by our tests."], "structure": {"cell": {"a": 4.001, "c": 10.955}, "sites": [["Hf", "2a", 0, 0, 0], ["Zr", "2a", 0, 0, 0.3565], ["O", "2a", 0, 0, 0.1773], ["N", "4b", 0, 0.5, 0.4302]], "relaxed_in": "r²SCAN", "starting_structure": "a calculated one from the Open Quantum Materials Database"}, "values": {"electron_mass_mₑ": 0.39, "electron_masses_by_direction_mₑ": {"in the ab plane": 0.26, "along c": "over 50"}, "electron_density_of_states_mass_mₑ": 1.1, "effective_density_of_conduction_states_at_300_K_per_cm3": 3e+19, "conduction_bottom_at": "Γ", "distance_to_the_next_conduction_band_eV": 0.96, "hole_mass_mₑ": 0.68, "hole_masses_by_direction_mₑ": {"in the ab plane": 0.46, "along c": "over 50"}, "hole_density_of_states_mass_mₑ": 5.4, "effective_density_of_valence_states_at_300_K_per_cm3": 3.2e+20, "valence_top_at": "near k = (0.25, 0.25, 1)", "distance_to_the_next_valence_band_eV": 1.33}, "ground_state": {"method": "r²SCAN", "program": "dft", "energy_above_hull_meV_per_atom": 50, "magnetic_order": "none"}, "notes_on_the_results": {"notes": ["Electrons, whose edge lies at Γ: 0.26 mₑ in the ab plane and 63 along c, with a harmonic mean of 0.39. Their density-of-states mass, with all bands and valleys, is 1.12 mₑ. At the edge's own wavevector, the next band lies 1.00 eV higher. Among the states within 0.1 eV of the edge, that vertical distance falls to about 0.96 eV.", "Holes, whose edge lies at a point near k = (0.25, 0.25, 1): 0.46 mₑ in the ab plane and 85 along c, with a harmonic mean of 0.68. Their density-of-states mass, with all bands and valleys, is 5.43 mₑ. At the edge's own wavevector, the next band lies 2.13 eV lower. Among the states within 0.1 eV of the edge, that vertical distance falls to about 1.33 eV.", "The remaining notes are on the crystal's structure and ground state.", "The crystal's relaxation began in space group Cm with 5 atoms in the primitive cell, and ended within 0.03 Å of the higher symmetry of space group I4mm."]}, "run_times": {"this_property": ["r²SCAN single point with band energies, 7 runs (5 atoms, 128 k-points): from 5 s (bands at 1 k-point) to 23 s (bands at 320 k-points) on 4 vCPUs (AMD EPYC), summing to 1.9 min.", "BoltzTraP2, band interpolation and Boltzmann transport (5 atoms, 3 bands, 779 irreducible k-points): 36 s on 4 vCPUs (AMD EPYC).", "Together these used 10 vCPU-minutes."]}}